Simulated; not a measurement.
{"formula": "Mn3Ge", "space_group": "I4/mmm", "property": "orbital make-up of the electronic states", "method": {"name": "r²SCAN, with Löwdin's projections of the states", "program": "our DFT code", "known_error": "In our tests on 61 crystals, our DFT code and VASP agreed within 0.05 eV on a centre and 1 point on a share nine times in ten, but another choice of orbitals often changes a share by 10 to 60% of itself, and typically moves a centre by 0.1 eV, or by 0.3 for an early metal's d and 0.7 for a metal's p."}, "notes": ["Our DFT code projects the states on free atoms' orbitals, made orthogonal by Löwdin's method, and our own script averages over energy, so counts and shares are approximate.", "A shell's centre is the mean energy of the middle 80% of its filled states, over all its element's atoms, and its marks are the means around their 10% and 90% points. Its count includes its share of the bonds, so a formally empty shell has one too.", "Energies are from the Fermi level, and states are counted down to −12 eV, or −17 for Ge 4s and Ge 4p. A shell may have gaps between its marks, so its centre is a mean and needn't be a level. Weight in a distant band can pull a mark far out, and the centre too.", "Densities of states are of both spins, and are converged to about 5%, except beside narrow peaks and in dips. Those at the Fermi level are averaged over about 0.1 eV, so beside a steep edge they take in its tail.", "The rest of the states lies in shells that aren't named, such as most elements' outer s, or in no orbital, as between the atoms. Most metals' empty p shells aren't projected on, so their neighbours' counts and shares take in part of that weight.", "The remaining notes are on the crystal's structure and ground state.", "r²SCAN can give a metal moments that are too large, or that the real one lacks, and can choose the wrong order.", "r²SCAN's large moments on Mn made several metals' volumes over 5% too large in our tests."], "structure": {"cell": {"a": 3.754, "c": 7.288}, "sites": [["Mn", "2a", 0, 0, 0], ["Mn", "4d", 0, 0.5, 0.25], ["Ge", "2b", 0, 0, 0.5]], "relaxed_in": "r²SCAN", "starting_structure": "a calculated one from the Alexandria database"}, "values": {"filled_shells": {"Mn 3d": {"electrons_per_atom": 5.8, "centre_eV": -2.8, "lower_mark_eV": -4.8, "upper_mark_eV": -1.0}, "Ge 4s": {"electrons_per_atom": 1.5, "centre_eV": -10.04, "lower_mark_eV": -11.3, "upper_mark_eV": -4.6}, "Ge 4p": {"electrons_per_atom": 3.4, "centre_eV": -4.38, "lower_mark_eV": -6.6, "upper_mark_eV": -1.4}}, "states_at_the_fermi_level_per_eV_per_atom": 0.48, "mean_states_per_eV_per_atom_in_ranges_from_the_fermi_level": {"−1.5 to 0 eV": 0.64, "−0.3 to 0 eV": 0.44, "0 to 0.3 eV": 0.65, "0 to 1.5 eV": 0.86}, "shares_at_the_fermi_level_percent": {"Mn 3d": 85, "Ge 4p": 6, "the rest": 8}, "states_at_the_fermi_level_per_eV_per_atom_of_its_element": {"Mn 3d": 0.55, "Ge 4s": 0.005, "Ge 4p": 0.12}}, "ground_state": {"method": "r²SCAN", "program": "our DFT code", "energy_above_hull_meV_per_atom": 0, "magnetic_order": "ferrimagnetic"}, "notes_on_the_results": {"notes": ["Within 1.5 eV of the Fermi level the density of states, per eV and atom and averaged over about 0.1 eV, is highest (1.68) at the upper end of that range. Within 1.5 eV of the Fermi level it is lowest (0.41) at −0.30 eV.", "The remaining notes are on the crystal's structure and ground state.", "The crystal's relaxation began in space group Fm-3m with 4 atoms in the primitive cell, and didn't keep that symmetry."]}, "run_times": {"this_property": ["Our DFT code, r²SCAN single point with density of states (4 atoms, 11×11×11 k-mesh, 20×20×20 k-mesh for the density of states, spin-polarised): 81 s on 4 vCPUs (Intel Xeon)."]}}